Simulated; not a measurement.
{"formula": "MoS2", "space_group": "P6_3/mmc", "property": "band gap", "method": {"name": "HSE06, without phonons or spin–orbit coupling, but for the values that name the coupling", "program": "dft", "known_error": "In our tests on 150 semiconductors to which it gave 1 to 4 eV, HSE06 missed the measured gap by 0.3 eV on average, and was up to about 1 eV too narrow in ionic ones."}, "structure": {"cell": {"a": 3.173, "c": 12.435}, "sites": [["Mo", "2c", "1/3", "2/3", 0.25], ["S", "4f", "1/3", "2/3", 0.6249]], "relaxed_in": "r²SCAN+rVV10", "starting_structure": "a measured one from the Crystallography Open Database"}, "values": {"band_gap_eV": 1.47, "gap_type": "indirect", "valence_top_at": "Γ", "conduction_bottom_at": "K", "least_direct_gap_eV": 2.08, "least_direct_gap_at": "K", "band_gap_with_spin_orbit_eV": 1.47}, "ground_state": {"method": "r²SCAN+rVV10", "program": "dft", "energy_above_hull_meV_per_atom": 0, "band_gap_eV": 1.01, "magnetic_order": "none"}, "notes_on_the_results": {"notes": ["Spin–orbit coupling doesn't change the gap in r²SCAN on this structure, and so is taken not to change HSE06's."]}, "run_times": {"this_property": ["HSE06 single point with band energies (6 atoms, 243 k-points, bands at 2 k-points): 18 s on 16 vCPUs (Intel Xeon).", "r²SCAN single point, 2 runs (6 atoms): 2 s (98 k-points) and 8 s (432 k-points) on 4 vCPUs (Intel Xeon).", "r²SCAN single point with band energies, 3 runs (6 atoms, 98 k-points): from 2 s (bands at 21 k-points) to 5 s (bands at 79 k-points) on 4 vCPUs (Intel Xeon), summing to 9 s.", "r²SCAN+SOC single point with band energies (6 atoms, 98 k-points, with a search for the band edges): 18 s on 16 vCPUs (Intel Xeon).", "Together these used 11 vCPU-minutes.", "Of these, the runs added for a study of the band edges with spin–orbit coupling used 6.1 vCPU-minutes."]}}